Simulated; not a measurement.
{"formula": "V2CuGa", "space_group": "Pmmm", "property": "magnetic ordering temperature, exchange couplings and magnons", "method": {"name": "r²SCAN linear response, with a classical Monte Carlo", "program": "The DFT code and UppASD 6.0.2"}, "notes": ["The spins are turned slightly, with all the electrons free to relax, and the energy is mapped on E = −Σ J e·e over pairs of unit vectors, so a positive J favours parallel spins.", "The Curie–Weiss temperature is much rougher than an ordering temperature, and can have the wrong sign where couplings compete.", "A coupling's neighbours are the number of such pairs that an atom of its first site has, on average.", "The remaining notes are on the crystal's structure and ground state.", "r²SCAN can give a metal moments that are too large, or that the real one lacks, and can choose the wrong order."], "caution": "Some of these results are doubtful; see the notes after them.", "values": {"neel_temperature_K": 891, "mean_field_temperature_K": 1270, "curie_weiss_temperature_K": -1230, "model_keeps_the_order": true, "magnon_bandwidth_meV": 508, "fastest_magnon_speed_km_per_s": 110, "slowest_magnon_speed_km_per_s": 91, "mean_spins_with_what_they_induce_μB": {"V": 1.53}, "chief_couplings": [{"pair": "V–V", "distance_Å": 2.51, "neighbours": 1, "spins": "opposed", "J_meV": -68.7}, {"pair": "V–V", "distance_Å": 2.57, "neighbours": 1, "spins": "opposed", "J_meV": -75.4}, {"pair": "V–V", "distance_Å": 2.61, "neighbours": 2, "spins": "opposed", "J_meV": -65.3}, {"pair": "V–V", "distance_Å": 3.62, "neighbours": 2, "spins": "parallel", "J_meV": -17.9}, {"pair": "V–V", "distance_Å": 3.67, "neighbours": 2, "spins": "parallel", "J_meV": -8.2}, {"pair": "V–V", "distance_Å": 4.03, "neighbours": 2, "spins": "opposed", "J_meV": -5.2}, {"pair": "V–V", "distance_Å": 4.78, "neighbours": 2, "spins": "parallel", "J_meV": 8.0}, {"pair": "V–V", "distance_Å": 5.08, "neighbours": 2, "spins": "parallel", "J_meV": 14.3}]}, "structure": {"cell": {"a": 2.612, "b": 4.029, "c": 5.084}, "sites": [["V", "2q", 0, 0, 0.2469], ["Cu", "1f", 0.5, 0.5, 0], ["Ga", "1h", 0.5, 0.5, 0.5]], "relaxed_in": "r²SCAN", "starting_structure": "a calculated one from the Alexandria database"}, "ground_state": {"method": "r²SCAN", "program": "dft", "energy_above_hull_meV_per_atom": 37, "magnetic_order": "antiferromagnetic"}, "notes_on_the_results": {"notes": ["The state that began with all its spins parallel has moments of quite other sizes, and lies 117 meV per spin above this order in r²SCAN, which is far less than in the model. So its spins don't follow the model, and none of these values can be relied on.", "In this calculation it is a metal.", "All of one atom's couplings add up to: V +328 meV. In such a sum each counts as positive where it favours this order. The model fades them out between 12 and 24 Å, and each sum is of the faded ones, though the chief couplings are given whole. In the model, parallel spins lie 323 meV per spin above this order, with the structure held.", "In the model this order is stable against every small turn, so no spiral, canting or other order lies lower.", "The magnons are from linear spin-wave theory without anisotropy. The higher magnons would be broadened by the electrons' spin flips.", "The response is on a k-mesh of 864 points, with a smearing of 0.1 eV.", "A metal's distant couplings converge slowly. In our test on 142 metals of up to 16 atoms, by the force theorem, a k-mesh 1.5 times as fine, with the couplings faded out by 36 Å, changed the mean-field temperature by a median 1%. It changed those stiffnesses and magnon speeds that we would give as values by a median 3%, and one in ten by over 14%, and it reversed the order's stability against small turns in 9 of the metals."]}, "run_times": {"this_property": ["r²SCAN single point (8 atoms, 150 k-points, spin-polarised, light settings): 11 s on 4 vCPUs (Intel Xeon).", "r²SCAN single point with exchange couplings (8 atoms, 864 k-points, spin-polarised): 10 min on 4 vCPUs (Intel Xeon).", "UppASD, classical Heisenberg Monte Carlo temperature scan with the model's ground state and spin waves (4 spins and 4,296 couplings per cell, supercells of some thousands of spins): 8.1 min on 4 vCPUs (AMD EPYC).", "Together these used 75 vCPU-minutes."]}}